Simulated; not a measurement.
{"formula": "Pd2Zn5", "space_group": "P4/mbm", "property": "orbital make-up of the electronic states", "method": {"name": "r²SCAN, with Löwdin's projections of the states", "program": "our DFT code", "known_error": "In our tests on 61 crystals, our DFT code and VASP agreed within 0.05 eV on a centre and 1 point on a share nine times in ten, but another choice of orbitals often changes a share by 10 to 60% of itself, and typically moves a centre by 0.1 eV, or by 0.3 for an early metal's d and 0.7 for a metal's p."}, "notes": ["Our DFT code projects the states on free atoms' orbitals, made orthogonal by Löwdin's method, and our own script averages over energy, so counts and shares are approximate.", "A shell's centre is the mean energy of the middle 80% of its filled states, over all its element's atoms, and its marks are the means around their 10% and 90% points. Its count includes its share of the bonds, so a formally empty shell has one too.", "In our tests against measurement (in arXiv:1505.05245 and arXiv:2007.11150), r²SCAN put the d states of Zn and Cd 1.6 to 3.2 eV too high.", "Energies are from the Fermi level, and states are counted down to −12 eV, or −17 for Zn 3d. A shell may have gaps between its marks, so its centre is a mean and needn't be a level. Weight in a distant band can pull a mark far out, and the centre too.", "Densities of states are of both spins, and are converged to about 5%, except beside narrow peaks and in dips. Those at the Fermi level are averaged over about 0.1 eV, so beside a steep edge they take in its tail."], "caution": "Some of these results are doubtful; see the notes after them.", "structure": {"cell": {"a": 8.741, "c": 2.733}, "sites": [["Pd", "4g", 0.1827, 0.6827, 0], ["Zn", "2c", 0, 0.5, 0.5], ["Zn", "8j", 0.0582, 0.2054, 0.5]], "relaxed_in": "r²SCAN", "starting_structure": "a guess, made by putting other elements into another crystal's structure, and relaxing or resizing it with learned potentials"}, "values": {"filled_shells": {"Pd 4d": {"electrons_per_atom": 9.6, "centre_eV": -3.57, "lower_mark_eV": -5.7, "upper_mark_eV": -2.0}, "Zn 3d": {"electrons_per_atom": 10.0, "centre_eV": -7.63, "lower_mark_eV": -8.1, "upper_mark_eV": -7.0}}, "states_at_the_fermi_level_per_eV_per_atom": 0.36, "mean_states_per_eV_per_atom_in_ranges_from_the_fermi_level": {"−1.5 to 0 eV": 0.31, "−0.3 to 0 eV": 0.34, "0 to 0.3 eV": 0.35, "0 to 1.5 eV": 0.28}, "shares_at_the_fermi_level_percent": {"Pd 4d": 19, "Zn 3d": 1, "the rest": 80}, "states_at_the_fermi_level_per_eV_per_atom_of_its_element": {"Pd 4d": 0.24, "Zn 3d": 0.006}}, "ground_state": {"method": "r²SCAN", "program": "our DFT code", "energy_above_hull_meV_per_atom": 82, "magnetic_order": "none"}, "notes_on_the_results": {"notes": ["Within 1.5 eV of the Fermi level the density of states, per eV and atom and averaged over about 0.1 eV, is highest (0.37) at +0.35 eV. Within 1.5 eV of the Fermi level it is lowest (0.23) at +0.70 eV.", "The rest of the states lies in shells that aren't named, such as most elements' outer s, or in no orbital, as between the atoms. At the Fermi level it is so large that the named shells are a poor description. Most metals' empty p shells aren't projected on, so their neighbours' counts and shares take in part of that weight.", "The remaining notes are on the crystal's structure and ground state.", "Another structure of this formula, one from Alexandria in space group C2/c, lies 48 meV per atom below the crystal."]}, "run_times": {"this_property": ["Our DFT code, r²SCAN single point with density of states (14 atoms, 208 k-points, 1,536-point k-mesh for the density of states): 25 s on 16 vCPUs (Intel Xeon)."]}}